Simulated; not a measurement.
{"material": "amorphous SiO₂/largely crystalline HfO₂ with an oxide layer of 75% Ga and 25% Eu", "family": "dipole layers between amorphous silica and largely crystalline hafnia", "design": {"dopant": "Eu", "codopant": "Ga", "share": 75}, "added_cations_1e14_per_cm2": {"Eu": 1.81, "Ga": 5.44}, "method": "Learned potentials made this structure. NEP89 quenched the two films, and PET-MAD relaxed them, and then, with every mass set to 25 u, melted the middle of the stack at 5000 K, held it at 3200 K for 4.5 ps, cooled it to 1400 K in 9 ps and then to 100 K, and relaxed it. r²SCAN in VASP at 420 eV (PAW, Γ point, dipole correction) then relaxed it for up to 12 steps, towards 0.12 eV/Å. Atoms tagged 0 stayed where the potentials put them, and those tagged 2 moved as one body. A threshold shift is the vacuum step of a blank, which is the same stack with a layer of HfO₂, less this stack's. The learned potential is poor for open 4f shells, so it melted Y in place of Eu, and only the DFT relaxation tells the two apart. There Eu is trivalent, with its 4f electrons held in the core, so their levels are left out of the gap. Our DFT code has no PAW file of Eu, Gd or Yb with 4f in the core, so VASP calculated these cells. The undoped ones are our DFT code's.", "check_against_measurements": "This method missed its check: for six elements, differences between mean shifts were 0.32 V off, where 0.25 was allowed and predicting no change gives 0.44. That supports a large change's direction, and not its size. The other quantities are unchecked. No measured shift was compared for Eu. No measured shift was compared for Ga.", "limits": "There is no silicon channel, gate metal or fixed charge, and the layer was put at the interface by hand. The potentials have no explicit long-range electrostatics. PET-MAD's energies favour large dipoles more than r²SCAN's do, so it probably exaggerates differences between layers. The slab's free faces can set its gap. The melt's height is fixed by an assumed volume for each oxide, which the added thickness mostly repeats.", "note": "This is one small glass. Its step scatters from glass to glass by 0.6 to 1.2 V, depending on the layer, so only the mean of many is a prediction. A state's shares are of its weight inside VASP's PAW spheres, and another division would give other shares.", "zero_of_the_shifts": "The blank only adds HfO₂ to HfO₂, which should shift nothing, yet its vacuum step lies 0.26 ± 0.05 V from that of the stack with no layer, for an unknown cause. So the zero of these shifts is unsure by about that much, and those from the blank were mostly more negative than the measured ones. This layer's mean shift is negative from the blank and positive from the stack with no layer, so the calculation doesn't show which way it moves a threshold.", "threshold_shift_of_all_cells_V": {"mean": -0.096, "standard_error": 0.076, "cells": 128, "mean_from_the_stack_with_no_layer": 0.169}, "r2SCAN": {"vacuum_step_hafnia_less_silica_eV": -1.136, "slab_gap_eV": 4.082, "highest_filled_state_shares": {"Si": 0.0, "O": 0.95, "Hf": 0.05, "Ga": 0.0, "Eu": 0.0}, "lowest_empty_state_shares": {"Si": 0.04, "O": 0.37, "Hf": 0.15, "Ga": 0.29, "Eu": 0.14}, "threshold_shift_V": -0.105, "largest_force_left_eV_per_angstrom": 0.102, "dopants": {"Eu": {"effective_coordination_number": 5.13, "oxygen_bond_angstrom": 2.309, "share_of_its_oxygens_on_Si": 0.83, "share_of_its_oxygens_on_Hf": 0.17}, "Ga": {"effective_coordination_number": 4.34, "oxygen_bond_angstrom": 1.899, "share_of_its_oxygens_on_Si": 0.57, "share_of_its_oxygens_on_Hf": 0.52}}, "Si_O_Si_bridges": 39, "oxygens_on_one_Si": 18, "O_O_bonds": 0}, "structure_from_the_learned_potentials": {"cell_angstrom": [10.5, 10.5, 29.0], "elements": "Si Si O O O O Si Si O Si Si Si O O Si O O O O O Si Si Si O Si Si O O Si Si O Si O O O O O Si Si O O O O O O O O O O O Si O Si O O O Si O O O Si O O O O O O O O Si Si O O O O O Hf Hf Hf O O O Hf O O O O O Hf O Hf O Hf O O O O Hf O O Hf O Hf Hf Hf O O Hf Hf O Hf O O O O O Hf O O O O O Hf Hf Hf O Hf O Hf O O O O O O Hf O O O O O Hf O Hf Ga O O Ga O Ga Eu Ga Eu O O Ga O O O O O Ga O O", "tags": "11101110100010000010101010011111000100001110011001001010010111100110010111211111121212222121212112221222111211222212111221212112221111222222112111111111111111111111", "positions_angstrom": [[1.791, 0.127, 12.518], [8.134, 1.018, 9.34], [2.189, 5.879, 9.768], [2.651, 1.291, 7.341], [2.087, 9.134, 13.193], [7.787, 2.601, 16.022], [6.869, 9.539, 14.359], [8.625, 1.405, 6.232], [8.096, 6.344, 12.356], [2.862, 2.906, 7.272], [1.826, 6.92, 8.624], [10.411, 3.842, 6.182], [4.738, 3.058, 13.058], [6.499, 3.457, 7.505], [7.624, 4.631, 7.549], [4.256, 3.054, 6.35], [7.015, 5.874, 6.725], [8.949, 10.359, 5.809], [5.69, 0.113, 14.728], [7.37, 8.236, 5.683], [1.182, 4.913, 13.89], [3.783, 0.12, 7.379], [2.448, 4.319, 9.979], [3.461, 9.398, 6.348], [8.861, 7.223, 11.279], [7.291, 8.768, 8.89], [8.755, 1.414, 7.875], [6.246, 7.548, 18.137], [10.275, 4.604, 11.108], [7.532, 3.83, 10.288], [0.353, 4.489, 12.591], [4.891, 4.367, 12.034], [2.096, 7.242, 5.478], [6.136, 8.044, 8.0], [7.091, 1.838, 5.746], [7.667, 9.21, 15.79], [9.135, 4.276, 7.095], [0.604, 6.722, 5.966], [6.324, 7.329, 6.536], [3.176, 3.6, 8.73], [4.199, 2.145, 15.298], [0.26, 0.466, 12.846], [7.288, 2.309, 9.835], [7.843, 4.937, 9.113], [9.776, 2.42, 5.6], [7.832, 7.994, 10.254], [2.188, 10.487, 10.947], [1.421, 3.504, 6.765], [3.222, 7.095, 7.801], [8.891, 3.784, 11.153], [3.409, 7.758, 6.323], [8.639, 8.682, 7.93], [4.095, 8.466, 16.472], [4.869, 7.239, 5.814], [1.675, 8.366, 9.393], [10.0, 7.893, 5.701], [8.78, 8.806, 6.282], [3.835, 8.426, 11.044], [7.026, 10.352, 9.137], [6.188, 4.19, 11.116], [3.382, 2.564, 13.952], [5.112, 5.73, 12.902], [6.397, 8.148, 13.641], [5.224, 0.85, 7.154], [3.758, 9.966, 8.84], [0.918, 3.805, 10.232], [3.482, 4.285, 11.238], [0.204, 5.249, 5.345], [0.657, 6.54, 7.583], [2.9, 9.28, 10.058], [5.748, 2.313, 6.633], [9.14, 0.516, 10.482], [1.006, 4.29, 18.058], [6.213, 2.505, 19.953], [7.915, 2.526, 23.65], [8.748, 7.697, 17.732], [7.447, 5.978, 18.417], [4.847, 4.289, 19.554], [4.786, 7.867, 19.525], [2.965, 9.681, 16.337], [0.431, 0.475, 17.913], [2.665, 6.03, 23.643], [10.11, 7.781, 19.509], [10.356, 2.529, 23.592], [2.419, 3.853, 14.128], [7.917, 6.024, 23.645], [2.658, 9.53, 23.647], [10.31, 7.781, 21.636], [9.061, 7.778, 23.222], [1.064, 7.776, 18.072], [6.474, 9.526, 22.122], [0.912, 2.492, 19.928], [9.062, 0.775, 23.224], [0.973, 6.016, 19.992], [7.587, 4.272, 21.833], [1.751, 6.436, 13.567], [6.127, 9.614, 19.814], [3.808, 0.777, 23.222], [5.06, 0.776, 21.638], [7.59, 0.773, 21.836], [8.693, 4.404, 15.559], [5.061, 7.775, 21.635], [3.808, 7.778, 23.219], [3.811, 4.278, 23.224], [9.809, 0.699, 19.492], [8.809, 9.35, 19.617], [3.431, 4.286, 18.066], [1.225, 6.03, 22.116], [7.317, 9.362, 18.058], [6.223, 5.962, 20.05], [6.475, 6.024, 22.121], [7.588, 7.777, 21.834], [5.06, 4.276, 21.639], [10.312, 0.777, 21.637], [0.85, 9.53, 20.009], [10.357, 6.03, 23.589], [2.253, 5.973, 18.409], [5.616, 1.428, 17.739], [3.046, 1.148, 17.996], [2.338, 7.781, 21.828], [2.34, 0.78, 21.831], [3.571, 9.565, 19.499], [6.474, 2.523, 22.122], [7.354, 2.558, 18.095], [1.222, 9.53, 22.117], [8.893, 2.618, 19.49], [4.676, 0.916, 19.524], [10.352, 9.53, 23.592], [1.225, 2.529, 22.119], [2.663, 2.53, 23.648], [7.277, 4.277, 14.081], [8.961, 6.009, 19.735], [8.75, 4.478, 17.619], [10.419, 8.162, 15.089], [5.099, 9.526, 23.59], [9.062, 4.274, 23.22], [5.105, 2.526, 23.596], [5.107, 6.03, 23.595], [7.91, 9.526, 23.655], [2.339, 4.279, 21.833], [3.684, 6.114, 19.823], [10.113, 4.24, 19.481], [10.311, 4.275, 21.634], [1.923, 9.74, 18.193], [9.236, 10.307, 12.141], [8.17, 0.68, 18.088], [6.236, 4.363, 18.037], [0.646, 8.0, 13.49], [5.257, 9.49, 17.084], [6.888, 6.195, 13.688], [6.51, 2.159, 14.326], [2.294, 2.803, 18.635], [3.93, 7.671, 13.047], [9.768, 8.398, 12.098], [7.872, 6.294, 15.46], [8.899, 7.802, 15.862], [0.088, 4.776, 15.083], [7.805, 0.024, 13.36], [4.266, 7.628, 15.167], [9.974, 6.164, 10.654], [3.606, 7.507, 17.724], [4.378, 0.669, 16.462], [3.674, 2.61, 19.982], [2.707, 1.296, 13.231]]}, "structure_after_r2SCAN": {"cell_angstrom": [10.5, 10.5, 29.0], "elements": "Si Si O O O O Si Si O Si Si Si O O Si O O O O O Si Si Si O Si Si O O Si Si O Si O O O O O Si Si O O O O O O O O O O O Si O Si O O O Si O O O Si O O O O O O O O Si Si O O O O O Hf Hf Hf O O O Hf O O O O O Hf O Hf O Hf O O O O Hf O O Hf O Hf Hf Hf O O Hf Hf O Hf O O O O O Hf O O O O O Hf Hf Hf O Hf O Hf O O O O O O Hf O O O O O Hf O Hf Ga O O Ga O Ga Eu Ga Eu O O Ga O O O O O Ga O O", "tags": "11101110100010000010101010011111000100001110011001001010010111100110010111211111121212222121212112221222111211222212111221212112221111222222112111111111111111111111", "positions_angstrom": [[1.73, 0.188, 12.476], [8.126, 1.022, 9.329], [2.168, 5.883, 9.768], [2.651, 1.291, 7.341], [2.032, 9.208, 13.17], [7.681, 2.704, 15.97], [6.75, 9.555, 14.233], [8.625, 1.405, 6.232], [8.117, 6.358, 12.341], [2.862, 2.906, 7.272], [1.826, 6.92, 8.624], [10.411, 3.842, 6.182], [4.682, 3.097, 13.001], [6.499, 3.457, 7.505], [7.624, 4.631, 7.549], [4.256, 3.054, 6.35], [7.015, 5.874, 6.725], [8.949, 10.359, 5.809], [5.538, 0.093, 14.52], [7.37, 8.236, 5.683], [1.123, 4.958, 13.845], [3.783, 0.12, 7.379], [2.406, 4.316, 9.952], [3.461, 9.398, 6.348], [8.862, 7.232, 11.249], [7.291, 8.768, 8.89], [8.755, 1.414, 7.875], [6.084, 7.71, 18.039], [10.253, 4.608, 11.051], [7.512, 3.831, 10.279], [0.409, 4.495, 12.496], [4.848, 4.385, 11.974], [2.096, 7.242, 5.478], [6.136, 8.044, 8.0], [7.091, 1.838, 5.746], [7.513, 9.291, 15.693], [9.135, 4.276, 7.095], [0.604, 6.722, 5.966], [6.324, 7.329, 6.536], [3.176, 3.6, 8.73], [4.132, 2.201, 15.209], [0.202, 0.532, 12.815], [7.273, 2.31, 9.824], [7.843, 4.937, 9.113], [9.776, 2.42, 5.6], [7.814, 7.995, 10.246], [2.135, 10.509, 10.909], [1.421, 3.504, 6.765], [3.222, 7.095, 7.801], [8.865, 3.789, 11.156], [3.409, 7.758, 6.323], [8.639, 8.682, 7.93], [3.971, 8.622, 16.399], [4.869, 7.239, 5.814], [1.649, 8.378, 9.361], [10.0, 7.893, 5.701], [8.78, 8.806, 6.282], [3.809, 8.456, 10.99], [7.026, 10.352, 9.137], [6.15, 4.188, 11.068], [3.318, 2.636, 13.879], [5.07, 5.749, 12.826], [6.341, 8.143, 13.522], [5.224, 0.85, 7.154], [3.758, 9.966, 8.84], [0.866, 3.804, 10.134], [3.428, 4.287, 11.213], [0.204, 5.249, 5.345], [0.657, 6.54, 7.583], [2.857, 9.305, 10.031], [5.748, 2.313, 6.633], [9.156, 0.53, 10.446], [0.844, 4.468, 17.948], [6.021, 2.672, 19.836], [7.702, 2.691, 23.501], [8.585, 7.835, 17.653], [7.276, 6.13, 18.293], [4.672, 4.462, 19.412], [4.61, 8.04, 19.404], [2.814, 9.804, 16.224], [0.246, 0.611, 17.785], [2.452, 6.196, 23.494], [9.928, 7.932, 19.382], [10.144, 2.694, 23.444], [2.379, 3.933, 14.118], [7.704, 6.19, 23.496], [2.446, 9.695, 23.498], [10.098, 7.946, 21.487], [8.849, 7.943, 23.073], [0.893, 7.941, 17.959], [6.262, 9.691, 21.973], [0.719, 2.653, 19.794], [8.85, 0.94, 23.076], [0.778, 6.185, 19.854], [7.375, 4.438, 21.684], [1.668, 6.491, 13.567], [5.943, 9.767, 19.704], [3.596, 0.942, 23.074], [4.848, 0.941, 21.489], [7.377, 0.938, 21.688], [8.588, 4.478, 15.498], [4.849, 7.94, 21.487], [3.596, 7.944, 23.071], [3.598, 4.443, 23.075], [9.626, 0.854, 19.357], [8.636, 9.502, 19.501], [3.272, 4.479, 17.932], [1.013, 6.196, 21.968], [7.158, 9.505, 17.975], [6.034, 6.119, 19.907], [6.262, 6.19, 21.972], [7.376, 7.942, 21.686], [4.848, 4.441, 21.49], [10.1, 0.942, 21.488], [0.666, 9.696, 19.872], [10.145, 6.195, 23.441], [2.088, 6.154, 18.304], [5.431, 1.611, 17.65], [2.848, 1.302, 17.878], [2.126, 7.946, 21.679], [2.127, 0.945, 21.682], [3.39, 9.743, 19.37], [6.261, 2.688, 21.974], [7.173, 2.7, 18.005], [1.01, 9.695, 21.968], [8.717, 2.772, 19.367], [4.48, 1.086, 19.415], [10.14, 9.695, 23.443], [1.013, 2.694, 21.97], [2.451, 2.695, 23.499], [7.232, 4.326, 13.998], [8.772, 6.164, 19.618], [8.61, 4.634, 17.536], [10.296, 8.255, 15.036], [4.887, 9.691, 23.441], [8.849, 4.439, 23.071], [4.893, 2.691, 23.447], [4.895, 6.195, 23.447], [7.698, 9.691, 23.506], [2.127, 4.444, 21.684], [3.504, 6.278, 19.704], [9.918, 4.402, 19.346], [10.099, 4.44, 21.485], [1.738, 9.888, 18.077], [9.207, 10.314, 12.102], [7.977, 0.825, 17.998], [6.086, 4.511, 17.918], [0.596, 8.066, 13.475], [5.108, 9.671, 17.015], [6.84, 6.216, 13.611], [6.488, 2.13, 14.198], [2.112, 2.992, 18.501], [3.894, 7.712, 13.012], [9.756, 8.421, 12.05], [7.757, 6.358, 15.421], [8.76, 7.899, 15.793], [-0.026, 4.808, 14.983], [7.738, 0.028, 13.27], [4.248, 7.716, 15.165], [9.957, 6.17, 10.605], [3.437, 7.69, 17.648], [4.178, 0.808, 16.42], [3.49, 2.789, 19.841], [2.63, 1.394, 13.134]]}, "run_times": ["melt and quench of 2 cells with the learned potential PET-MAD, 64 runs (164 atoms): 3,142 to 5,667 s each on 4 vCPUs (AMD EPYC).", "r²SCAN relaxation in VASP, 128 runs (164 atoms): 1,102 to 7,473 s each on 16 vCPUs (AMD EPYC, Intel Xeon).", "HSE06 single point in VASP, 4 runs (164 atoms): 1,458 to 1,995 s each on 16 vCPUs (AMD EPYC, Intel Xeon)."]}